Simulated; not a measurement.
{"material": "W on diamond(110)", "family": "contacts to diamond", "design": {"semiconductor": "diamond", "face": "(110)", "contact": "W", "termination": null}, "name": "W on diamond(110)", "semiconductor": "diamond", "semiconductor_face": "(110)", "contact": "W", "contact_structure": "bcc", "contact_space_group": "Im-3m", "spin": "none, so any magnetic order is left out", "terminating_element": null, "segregated_element": null, "method": "Periodic cells of alternating semiconductor and contact, each with two interfaces and its own orientation of the contact, which takes the strain. The learned potential PET-MAD chose each cell's endings and arrangement. Our DFT code then relaxed all but the semiconductor's middle in r²SCAN (PAW, 480 eV). A barrier joins r²SCAN's Fermi level to the bulk's HSE06 band edges through the electrostatic potential in that middle, with spin–orbit coupling in the valence edge. It and the interface energy are means of the cell's two interfaces. The interface energy is against the bulk semiconductor and the strained contact, whose strain energy is the learned potential's, at the chemical potentials given, which are in the middle of any range that is left free, and against the pure element for any added atoms. That with no reservoir has each cell at the potentials that favour it least, of those that the two crystals allow. A relaxation has settled once its forces are under 0.12 eV/Å and the next step promises under 0.03 eV, or once they are under 0.35 eV/Å and two steps have gained under 0.03 eV.", "check_against_measurements": {"summary": "This method failed its comparison with measurements on such contacts. Against published hole barriers of 38 contacts on bare or terminated diamond, it was 0.62 eV off (root mean square), and 0.31 eV too high on average. The difference between two contacts or terminations was 0.66 eV off, which ties with the 0.67 eV of predicting none. Compounds and interface energies are unchecked. That comparison came before terminated faces were made to keep their order, and a rerun of most of those cases was no better. The calculated gap is 5.30 eV, against a measured 5.47 (as quoted by Baumann and Nemanich, Journal of Applied Physics 83, 2072, 1998). So these values are this method's, and aren't known to be a real contact's.", "properties": {}}, "notes": ["with one cell, the barrier is that of the arrangement found, and another search could give a different one", "every interface is clean and at 0 K; the search lets the outer 3 to 4 Å of each crystal mix, which for a reactive metal can take up most or all of the contact, as that may be only 11 Å thick", "the search is short and can miss the lowest arrangement, and the barriers have no image lowering or band bending", "the k-mesh is shifted to leave out the zone's centre, so states at a band's very edge aren't sampled; a negative barrier means that the Fermi level lies in the band, and its size is rough", "VASP supplied the band edges' small steps from the k-mesh to the true extrema, and the spin–orbit shift"], "electron_barrier_eV": 4.26, "hole_barrier_eV": 1.04, "hse06_band_gap_eV": 5.3, "interface_energy_J_per_m2": 4.24, "interface_energy_with_no_reservoir_J_per_m2": 4.24, "values_are": "means over the cells", "cells_without_a_result": 0, "barrier_standard_error_eV": 0.14, "barrier_standard_error_is": "from the 0.14 eV by which such a contact's cells usually scatter", "chemical_potentials_against_the_elements_eV": {"C": 0.0, "W": 0.0}, "cells": [{"contact_face": "(110)", "contact_strains_percent": [-2.7, -2.7], "area_angstrom2": 26.9, "formula": "C84W24", "electron_barrier_eV": 4.26, "hole_barrier_eV": 1.04, "interface_energy_J_per_m2": 4.24, "k_mesh": [6, 4, 1], "largest_force_eV_per_angstrom": 0.243, "relaxation_settled": true, "thickest_mixed_layer_angstrom": 0.0, "contact_atoms": 24, "contact_atoms_over_3.6_angstrom_from_the_semiconductors": 16, "structure_from_the_learned_potential": {"lattice_angstrom": [[2.518, 3.561, 0.0], [-5.035, 3.561, 0.0], [-0.004, 0.858, 31.661]], "species": ["W", "W", "W", "W", "W", "W", "W", "W", "C", "C", "C", "C", "C", "C", "C", "C", "C", "C", "C", "C", "C", "C", "C", "C", "C", "C", "C", "C", "C", "C", "C", "C", "C", "C", "C", "C", "C", "C", "C", "C", "C", "C", "C", "C", "C", "C", "C", "C", "C", "C", "C", "C", "C", "C", "C", "C", "C", "C", "C", "C", "C", "C", "C", "C", "C", "C", "C", "C", "C", "C", "C", "C", "C", "C", "C", "C", "C", "C", "C", "C", "C", "C", "C", "C", "C", "C", "C", "C", "C", "C", "C", "C", "W", "W", "W", "W", "W", "W", "W", "W", "W", "W", "W", "W", "W", "W", "W", "W"], "cartesian_positions_angstrom": [[-0.031, 3.732, -11.167], [-2.568, 2.842, -11.158], [-0.025, 1.06, -11.124], [-2.553, 5.513, -11.116], [-1.301, 4.598, -8.946], [-1.297, 1.97, -8.889], [1.241, 2.845, -8.811], [-3.825, 3.735, -8.702], [-1.271, 5.373, -6.922], [-0.008, 2.614, -6.902], [-3.784, 5.324, -6.906], [-2.537, 2.656, -6.894], [-2.524, 6.231, -6.898], [-1.274, 1.805, -6.836], [-0.017, 3.569, -5.686], [-0.018, 0.009, -5.662], [-1.267, 4.455, -5.672], [-2.522, 3.589, -5.673], [1.236, 4.434, -5.661], [-3.784, 4.44, -5.662], [-0.015, 2.666, -4.409], [-2.523, 2.671, -4.411], [-1.272, 1.778, -4.4], [-2.527, 6.23, -4.403], [-1.265, 5.343, -4.405], [1.248, 1.786, -4.405], [-2.518, 3.561, -3.147], [-1.259, 4.451, -3.147], [-2.518, 7.121, -3.147], [-3.777, 4.451, -3.147], [0.0, 3.561, -3.147], [-1.259, 0.89, -3.147], [-1.259, 5.341, -1.888], [-2.518, 2.67, -1.888], [-3.777, 5.341, -1.888], [-2.518, 6.231, -1.888], [-1.259, 1.78, -1.888], [0.0, 2.67, -1.888], [-2.518, 3.561, -0.629], [-1.259, 4.451, -0.629], [-2.518, 7.121, -0.629], [-3.777, 4.451, -0.629], [0.0, 3.561, -0.629], [1.259, 4.451, -0.629], [-1.259, 5.341, 0.629], [-2.518, 2.67, 0.629], [-3.777, 5.341, 0.629], [-2.518, 6.231, 0.629], [-1.259, 1.78, 0.629], [0.0, 2.67, 0.629], [-2.518, 3.561, 1.888], [-1.259, 4.451, 1.888], [-2.518, 7.121, 1.888], [-3.777, 4.451, 1.888], [0.0, 3.561, 1.888], [1.259, 4.451, 1.888], [-1.259, 5.341, 3.147], [-2.518, 2.67, 3.147], [-3.777, 5.341, 3.147], [-2.518, 6.231, 3.147], [-1.259, 1.78, 3.147], [0.0, 2.67, 3.147], [-2.52, 3.561, 4.403], [-0.002, 3.561, 4.403], [-0.002, 0.002, 4.404], [1.256, 4.451, 4.405], [-1.261, 4.45, 4.406], [-3.778, 4.452, 4.406], [0.0, 2.674, 5.662], [-2.52, 2.673, 5.661], [-1.259, 1.782, 5.66], [-2.514, 6.233, 5.661], [-1.258, 5.336, 5.668], [1.26, 1.782, 5.665], [-2.527, 3.563, 6.913], [0.001, 3.56, 6.924], [-3.78, 4.454, 6.923], [1.258, 4.45, 6.916], [-5.035, 3.557, 6.924], [-1.261, 4.444, 6.931], [0.002, 2.651, 8.178], [-1.269, 1.79, 8.173], [-2.523, 2.662, 8.178], [1.266, 1.809, 8.184], [-2.516, 6.232, 8.191], [-1.26, 5.362, 8.198], [-2.522, 3.597, 9.349], [1.26, 4.449, 9.408], [-3.783, 4.445, 9.41], [-1.253, 4.4, 9.41], [-0.0, 3.541, 9.414], [0.002, 0.039, 9.435], [-0.043, 1.928, 11.212], [-0.012, 4.595, 11.33], [-2.548, 3.718, 11.402], [-2.555, 6.349, 11.45], [1.229, 3.701, 13.628], [-1.281, 2.81, 13.638], [-3.823, 4.59, 13.668], [-1.287, 5.482, 13.676], [-0.036, 1.921, 15.938], [-0.036, 4.592, 15.938], [-2.553, 3.702, 15.948], [-2.556, 6.373, 15.947], [-1.295, 2.81, 18.226], [-1.299, 5.482, 18.23], [-3.816, 4.592, 18.239], [1.219, 3.702, 18.234]]}, "structure_relaxed_in_r2scan": {"lattice_angstrom": [[2.518, 3.561, 0.0], [-5.035, 3.561, 0.0], [-0.006, 0.882, 31.671]], "species": ["W", "W", "W", "W", "W", "W", "W", "W", "C", "C", "C", "C", "C", "C", "C", "C", "C", "C", "C", "C", "C", "C", "C", "C", "C", "C", "C", "C", "C", "C", "C", "C", "C", "C", "C", "C", "C", "C", "C", "C", "C", "C", "C", "C", "C", "C", "C", "C", "C", "C", "C", "C", "C", "C", "C", "C", "C", "C", "C", "C", "C", "C", "C", "C", "C", "C", "C", "C", "C", "C", "C", "C", "C", "C", "C", "C", "C", "C", "C", "C", "C", "C", "C", "C", "C", "C", "C", "C", "C", "C", "C", "C", "W", "W", "W", "W", "W", "W", "W", "W", "W", "W", "W", "W", "W", "W", "W", "W"], "cartesian_positions_angstrom": [[-0.04, 3.699, -11.179], [-2.575, 2.804, -11.165], [-0.04, 1.025, -11.134], [-2.562, 5.47, -11.114], [-1.303, 4.56, -8.94], [-1.299, 1.933, -8.919], [1.233, 2.802, -8.794], [-3.858, 3.712, -8.723], [-1.252, 5.364, -6.903], [-0.003, 2.599, -6.886], [-3.772, 5.317, -6.893], [-2.524, 2.647, -6.878], [-2.502, 6.218, -6.893], [-1.276, 1.793, -6.84], [-0.003, 3.562, -5.69], [-0.005, 0.0, -5.669], [-1.258, 4.438, -5.669], [-2.512, 3.576, -5.674], [1.253, 4.428, -5.662], [-3.774, 4.43, -5.656], [-0.003, 2.667, -4.409], [-2.515, 2.668, -4.405], [-1.261, 1.777, -4.403], [-2.518, 6.228, -4.403], [-1.256, 5.34, -4.411], [1.257, 1.782, -4.408], [-2.518, 3.561, -3.147], [-1.259, 4.451, -3.147], [-2.518, 7.121, -3.147], [-3.777, 4.451, -3.147], [0.0, 3.561, -3.147], [-1.259, 0.89, -3.147], [-1.259, 5.341, -1.888], [-2.518, 2.67, -1.888], [-3.777, 5.341, -1.888], [-2.518, 6.231, -1.888], [-1.259, 1.78, -1.888], [0.0, 2.67, -1.888], [-2.518, 3.561, -0.629], [-1.259, 4.451, -0.629], [-2.518, 7.121, -0.629], [-3.777, 4.451, -0.629], [0.0, 3.561, -0.629], [1.259, 4.451, -0.629], [-1.259, 5.341, 0.629], [-2.518, 2.67, 0.629], [-3.777, 5.341, 0.629], [-2.518, 6.231, 0.629], [-1.259, 1.78, 0.629], [0.0, 2.67, 0.629], [-2.518, 3.561, 1.888], [-1.259, 4.451, 1.888], [-2.518, 7.121, 1.888], [-3.777, 4.451, 1.888], [0.0, 3.561, 1.888], [1.259, 4.451, 1.888], [-1.259, 5.341, 3.147], [-2.518, 2.67, 3.147], [-3.777, 5.341, 3.147], [-2.518, 6.231, 3.147], [-1.259, 1.78, 3.147], [0.0, 2.67, 3.147], [-2.513, 3.563, 4.402], [-0.001, 3.559, 4.407], [0.006, 0.005, 4.404], [1.259, 4.448, 4.404], [-1.256, 4.454, 4.409], [-3.771, 4.456, 4.409], [-0.002, 2.672, 5.668], [-2.518, 2.675, 5.662], [-1.261, 1.783, 5.659], [-2.515, 6.237, 5.664], [-1.258, 5.346, 5.669], [1.261, 1.788, 5.668], [-2.521, 3.562, 6.92], [0.006, 3.566, 6.925], [-3.775, 4.453, 6.925], [1.262, 4.458, 6.921], [-5.033, 3.566, 6.927], [-1.258, 4.446, 6.926], [0.008, 2.658, 8.176], [-1.262, 1.793, 8.186], [-2.525, 2.657, 8.182], [1.269, 1.803, 8.192], [-2.514, 6.228, 8.188], [-1.262, 5.349, 8.201], [-2.531, 3.586, 9.357], [1.273, 4.448, 9.41], [-3.78, 4.437, 9.397], [-1.259, 4.392, 9.401], [0.003, 3.547, 9.409], [0.007, 0.036, 9.423], [-0.093, 1.93, 11.242], [-0.034, 4.58, 11.314], [-2.569, 3.709, 11.436], [-2.571, 6.336, 11.456], [1.21, 3.683, 13.637], [-1.304, 2.799, 13.647], [-3.841, 4.578, 13.685], [-1.307, 5.472, 13.693], [-0.055, 1.912, 15.936], [-0.048, 4.579, 15.943], [-2.569, 3.688, 15.96], [-2.572, 6.36, 15.961], [-1.308, 2.799, 18.231], [-1.313, 5.468, 18.231], [-3.833, 4.58, 18.252], [1.209, 3.687, 18.24]]}}], "run_times": ["structure search with the learned potential PET-MAD, 2 runs (108 to 134 atoms): 492 to 666 s each on 16 vCPUs (AMD EPYC, Intel Xeon).", "r²SCAN relaxation in our DFT code (108 atoms): 120 s on 16 vCPUs (AMD EPYC).", "r²SCAN single point in our DFT code (108 atoms): 160 s on 16 vCPUs (AMD EPYC)."]}